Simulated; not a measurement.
{"formula": "W2CoIr9", "space_group": "P4/mmm", "property": "magnetic ground state among collinear orders", "method": {"name": "r²SCAN", "program": "dft", "known_error": "On metals of V to Ni other than oxides and halides in our tests, it told rightly whether a magnet has a net moment or is an antiferromagnet in 82 of 96, made strong magnets' net moments 14% too large on average, and gave moments to 13 of 22 that have no magnetic order. Its competing phases and elements may have used any of our builds. Put on one zero, their energies agreed within 0.13 meV per atom in nine of ten, but about one magnetic run in fifty ended in another state."}, "notes": ["The moments are spins alone, and a site's is that within a sphere whose radius is about 0.4 of its atom's shortest bond.", "A label such as Ir4 counts that element's sites, in the structure's order.", "The values with spin–orbit coupling rest on a further run, with no atom moved and the spins started along c. All the others leave it out.", "r²SCAN puts the magnetic metals Cr, Fe and Co too low in energy beside many of their compounds, so one that has been made can seem unstable, most of all where that element is among its competing phases.", "Plain r²SCAN's moments in the antiferromagnetic metals that we tested were about right where the measured ones are large, but 1 to 2 μB too high where those are about 2 μB or less. Plain r²SCAN also gives moments, small or large, to many metals that have no magnetic order."], "caution": "Some of these results are doubtful; see the notes after them.", "values": {"magnetic_order": "antiferromagnetic", "kind_of_order_is_decided_in_this_method": true, "net_moment_μB_per_formula_unit": 0.0, "site_moments_μB": {"Co": [2.2, -2.2], "Ir4": [0.03, -0.03, 0.0]}, "with_spin_orbit": {"sizes_of_spin_moments_μB": {"Co": 2.18}}, "without_it_on_the_same_k_points": {"sizes_of_spin_moments_μB": {"Co": 2.2}}, "list_of_orders": [{"order": "the ground state's order (spins opposed in half of the Co–Co pairs at 3.85 Å and none at 11.52 Å)", "energy_meV_per_magnetic_atom": -90}, {"order": "spins opposed in half of the Co–Co pairs at 3.85 Å and all at 11.52 Å", "energy_meV_per_magnetic_atom": -88}, {"order": "spins opposed in none of the Co–Co pairs at 3.85 Å and all at 11.52 Å", "energy_meV_per_magnetic_atom": -8.0}, {"order": "parallel spins", "energy_meV_per_magnetic_atom": 0}, {"order": "spins opposed in all of the Co–Co pairs at 3.85 Å and none at 11.52 Å", "energy_meV_per_magnetic_atom": 61}]}, "structure": {"cell": {"a": 3.853, "c": 11.514}, "sites": [["W", "2g", 0, 0, 0.3258], ["Co", "1a", 0, 0, 0], ["Ir", "1c", 0.5, 0.5, 0], ["Ir", "2e", 0, 0.5, 0.5], ["Ir", "2h", 0.5, 0.5, 0.3338], ["Ir", "4i", 0, 0.5, 0.1679]], "relaxed_in": "r²SCAN", "starting_structure": "a calculated one from the Alexandria database"}, "ground_state": {"method": "r²SCAN", "program": "dft", "energy_above_hull_meV_per_atom": 12}, "notes_on_the_results": {"notes": ["By their coarse meshes of k-points, the list's energies can be several meV off.", "Spins are opposed in half of the Co–Co pairs at 3.85 Å and in all at 5.45 Å. The spins form alternating (100) layers, 3.9 Å apart.", "This is the lowest state found from seven collinear starts. The list's distances and energies, per Co, are from rougher runs with fewer k-points, on the structure relaxed from parallel spins. With the two compared states relaxed and with the full k-points, this state lies 89 meV per Co below parallel spins. The list leaves out further states, from +61 up."]}}